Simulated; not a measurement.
{"formula": "La3Ru2Sn2", "space_group": "Immm", "property": "Mössbauer parameters", "of": {"nucleus": "119Sn"}, "method": {"name": "r²SCAN", "program": "dft", "known_error": "In our tests its isomer shifts missed 27 measured ones by 0.12 mm/s on average, and its splittings were typically a quarter off, and too large for tin(II)."}, "notes": ["The parameters are for atoms at rest. Velocities are for the γ ray of 23.87 keV. The splitting has the sign of eQVzz, for the excited level's tabulated quadrupole moment Q of −132 mb (Stone, IAEA, INDC(NDS)-0833, 2021).", "The isomer shift is against CaSnO₃ or SnO₂, from the density at the nucleus by a straight line that is fitted to the measured shifts of 27 sites. How well it ranks similar crystals hasn't been tested.", "Spin–orbit coupling is left out, which can move the gradients at and beside Sn. In our tests it moved some heavy elements' by next to nothing, and Bi's in Bi₂Se₃ by over half."], "structure": {"cell": {"a": 4.512, "b": 4.715, "c": 18.314}, "sites": [["La", "2a", 0, 0, 0], ["La", "4j", 0.5, 0, 0.3278], ["Ru", "4i", 0, 0, 0.437], ["Sn", "4j", 0.5, 0, 0.1378]], "relaxed_in": "r²SCAN", "starting_structure": "a calculated one from the Alexandria database"}, "values": {"sites": {"Sn": {"isomer_shift_mm_per_s": 1.84, "quadrupole_splitting_mm_per_s": 0.51, "Vzz_1e21_V_per_m2": -5.79, "asymmetry": 0.64, "Vzz_axis": "along b"}}}, "ground_state": {"method": "r²SCAN", "program": "dft", "energy_above_hull_meV_per_atom": 91, "magnetic_order": "none"}, "notes_on_the_results": {"notes": ["By Löwdin's projections, Sn's valence shell holds 1.36 s and 3.05 p electrons, of which the p orbital along the axis of Vzz holds 1.00 electrons, and the two across it 1.02 each on average. These counts move charge from anions to cations, so they compare only between sites with like neighbours, and to about 0.03 electron. In our tests an imbalance of under 0.2 electron followed the gradient poorly. In a few test crystals an s electron was worth about +3.6 mm/s of shift, and a p electron −0.4."]}, "run_times": {"this_property": ["r²SCAN single point with electric field gradients, 2 runs (7 atoms): 11 s (1,125 k-points) and 20 s (1,944 k-points) on 16 vCPUs (AMD EPYC).", "r²SCAN single point (7 atoms, 512 k-points): 27 s on 4 vCPUs (AMD EPYC).", "Together these used 10 vCPU-minutes."]}}